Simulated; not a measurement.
{"formula": "Cs2ZrW3O12", "space_group": "C2", "property": "relaxed structure and formation energy", "method": {"name": "r²SCAN", "program": "dft", "known_error": "On oxides and halides in our tests, it missed measured formation enthalpies by 0.07 eV per atom and volumes by 1% on average. Its competing phases and elements may have used any of our builds. Put on one zero, their energies agreed within 0.13 meV per atom in nine of ten, but about one magnetic run in fifty ended in another state."}, "notes": ["The values with spin–orbit coupling rest on a further run, with no atom moved. All the others leave it out.", "The hull is built from a list of measured and predicted phases of these elements, in the same method. Most of those were relaxed by a learned potential and then loosely by DFT, which in a few left the potential's cell as it was.", "In our tests the cohesive energies of 22 transition metals missed by 0.4 eV per atom on average, and a compound carries its elements' errors in proportion.", "A label such as W1 counts that element's sites, in the structure's order.", "The formation energy is relative to bcc Cs, ω-Zr (lower in r²SCAN than its usual form), bcc W and O₂ molecules.", "Our list of phases has no other structure of this formula, so none was compared.", "The relaxed crystal is itself among the listed phases, one from the Materials Project.", "In a wide-gap oxide of Ti, V, Nb, Ta, Mo or W, the gap in r²SCAN is typically 0 to 15% below the measured edge of absorption, by our tests."], "values": {"formation_energy_eV_per_atom": -2.637, "energy_above_hull_meV_per_atom": 0, "cohesive_energy_eV_per_atom": 6.25, "band_gap_eV": 3.39, "gap_is_direct": false, "least_direct_gap_eV": 3.41, "density_g_per_cm3": 6.32, "volume_Å3_per_atom": 16.06, "magnetic_order": "none", "formation_energy_with_spin_orbit_eV_per_atom": -2.628, "band_gap_with_spin_orbit_eV": 3.34, "least_direct_gap_with_spin_orbit_eV": 3.36, "dimensions_of_bonding": 3, "is_polar": true, "nearest_neighbours_Å": {"W–O": 1.79, "Zr–O": 2.08, "Cs–O": 3.13}, "neighbours": {"Cs": "17 O at 3.13 to 3.93 Å [1 more O at 4.02 Å]", "Zr": "6 O (2 at 2.08 and 4 at 2.09 Å) [ZrO₆ octahedron]", "W1 and W2": "6 O (4 at 1.79 to 1.88 and 2 at 2.13 to 2.16 Å) [WO₆ octahedron, uneven bonds, angles 81 to 99°]", "O1 and O5": "1 W at 1.86 to 1.87 Å, 1 Zr at 2.09 Å (W–O–Zr 140 to 151°) and 2 Cs at 3.25 to 3.70 Å", "O2 and O3": "2 W (1 at 1.80 and 1 at 2.13 Å) (137 to 149° apart) and 1 Cs at 3.24 to 3.39 Å", "O4": "1 W at 1.88 Å, 1 Zr at 2.08 Å (W–O–Zr 131°) and 2 Cs at 3.13 and 3.71 Å", "O6": "2 W at 1.79 and 2.16 Å (142° apart) and 3 Cs (1 at 3.34, 1 at 3.75 and 1 at 3.76 Å)"}, "shortest_distances_of_other_pairs_Å": {"Zr–W": 3.6, "W–W": 3.66}, "lowest_mixture_of_other_formulas": [{"formula": "Cs6W11O36", "space_group": "R-3c", "share_of_atoms": 0.736, "formation_energy_eV_per_atom": -2.405}, {"formula": "ZrO2", "space_group": "P2_1/c", "share_of_atoms": 0.167, "formation_energy_eV_per_atom": -3.742, "structure_is_from": "the Materials Project"}, {"formula": "Cs2WO4", "space_group": "Pnma", "share_of_atoms": 0.097, "formation_energy_eV_per_atom": -2.377, "structure_is_from": "the Materials Project"}], "energy_above_that_mixture_meV_per_atom": -12}, "measured": ["Measured on CsZr0.5W1.5O6 (alloy, Fd-3m): band gap 3.5 eV (diffuse reflectance)."], "structure": {"cell": {"a": 12.877, "b": 7.465, "c": 7.391, "beta": 125.52}, "sites": [["Cs", "4c", 0.1285, 0, 0.8789], ["Zr", "2a", 0, 0.4683, 0], ["W", "2b", 0, 0.516, 0.5], ["W", "4c", 0.247, 0.2602, 0.5147], ["O", "4c", 0.0626, 0.4694, 0.7955], ["O", "4c", 0.1273, 0.3029, 0.5628], ["O", "4c", 0.1215, 0.6724, 0.5539], ["O", "4c", 0.1353, 0.2759, 0.204], ["O", "4c", 0.1317, 0.6666, 0.2044], ["O", "4c", 0.1897, 0.9828, 0.4402]], "relaxed_in": "r²SCAN", "before_relaxation": {"source": "a calculated one from the Materials Project", "space_group": "C2", "cell": {"a": 12.912, "b": 7.452, "c": 7.577, "beta": 124.55}, "sites": [["Cs", "4c", 0.1366, 0, 0.888], ["Zr", "2a", 0, 0.4768, 0], ["W", "2b", 0, 0.4762, 0.5], ["W", "4c", 0.2499, 0.2267, 0.5002], ["O", "4c", 0.0637, 0.4729, 0.798], ["O", "4c", 0.1224, 0.2901, 0.5521], ["O", "4c", 0.123, 0.6591, 0.5534], ["O", "4c", 0.1327, 0.2787, 0.2021], ["O", "4c", 0.134, 0.6707, 0.2022], ["O", "4c", 0.1927, 0.9749, 0.4474]]}}, "notes_on_the_results": {"notes": ["DFT reaches this structure both by itself and after a learned potential has taken the relaxation's first steps. No distortion of lower symmetry was looked for, except any that an order of spins or orbitals brings, so the crystal may be unstable against one.", "Through its 6 O, Zr shares corners with 6 W. Through its 6 O, each W shares corners with 2 Zr and 4 W (W–O–W 137 to 149°). That count leaves out Cs.", "No moments survive from a start with parallel spins.", "The band gap is indirect, from the zone-boundary point k = (0, 0, 0.5) to the zone-boundary point k = (1, 0, 0). The least direct gap lies at the zone-boundary point k = (1, 0, 0). Here k is in the reciprocal axes of the conventional cell."]}, "run_times": {"relaxation_and_ground_state": ["The learned potential PET-MAD, first guess at the structure, which DFT may not use (18 atoms): 18 s on 4 vCPUs (AMD EPYC).", "r²SCAN single point, 3 runs (18 atoms): from 9 s (24 k-points) to 37 s (3×3×3 k-mesh, spin-polarised) on 4 vCPUs (Intel Xeon), summing to 82 s.", "r²SCAN single point (18 atoms, 5×5×5 k-mesh): 6 s on 16 vCPUs (AMD EPYC).", "r²SCAN relaxation, 2 runs (18 atoms, 3×3×3 k-mesh, 8 steps): 6 to 16 s each on 16 vCPUs.", "r²SCAN single point with band energies (18 atoms, 3×3×3 k-mesh, bands at 79 k-points): 8 s on 16 vCPUs (AMD EPYC).", "r²SCAN single point with band energies, 2 runs (18 atoms, 3×3×3 k-mesh): 14 s (bands at 15 k-points) and 41 s (bands at 26 k-points) on 4 vCPUs (Intel Xeon).", "r²SCAN+SOC single point with band energies (18 atoms, 24 k-points, bands at 10 k-points): 24 s on 16 vCPUs (Intel Xeon).", "Together these used 26 vCPU-minutes."]}}